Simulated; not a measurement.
{"material": "amorphous SiSnO₄ on Ga₂AsSb", "family": "amorphous insulators on silicon, germanium and other cubic channels", "design": {"channel": "Ga2AsSb", "host": "Sn", "guest": "Si", "share": 0.5, "nitrogen": 0}, "what": "one periodic stack of amorphous SiSnO₄ and Ga₂AsSb(001), with two interfaces", "formula": "Ga48Sn26As20O116Sb20Si26", "method": "A stack is periodic, with two abrupt interfaces on Ga₂AsSb(001), and has no native oxide, interlayer, hydrogen or fixed charge. Both of the channel's faces end in Ga. The insulator has just enough extra anions to take the electrons of the faces' cut bonds. The channel is an unstrained, ordered cell of eight atoms, and not a random alloy. The insulator was melted and quenched between the faces by the learned potential PET-MAD, with every mass set to 25 u, under restraints that keep the channel whole, its back bonds free of anions, the anions apart and the film unpolarised. Then r²SCAN relaxed it for up to about eight steps at one k-point, with the channel's inner planes held, and lined up the two sides by the potentials at their atoms. The insulator's edges are medians over 6 cells of the glass alone, which PET-MAD quenched and r²SCAN relaxed. They are from PBE0 with 1/ε∞ of exact exchange, in one snapshot of PET-MAD's zero-point and 300 K vibrations. The channel's edges are HSE06's at r²SCAN's lattice, with the valence edge raised as spin–orbit coupling raises r²SCAN's. The code is our DFT code, but for the channel's lattice and spin–orbit shift and the glass's ε∞, which are VASP's.", "check_against_measurements": {"summary": "This method failed its check, against internal photoemission from one group on 12 channels and photoemission from seven groups on silicon. Between channels, a change in the insulator's conduction edge over the channel's valence edge was 0.68 eV off (root mean square), where 0.5 was allowed and predicting no change gives 0.70. A change of insulator was 0.69 eV off for electrons, against 0.64, and 0.87 for holes, against 0.92. Without silica, both were about twice as far off as predicting no change. Against internal photoemission, the conduction edges of insulators other than silica lay 0.5 eV too low on silicon, on average, and 0.5 eV too high on germanium. Barriers for holes were 0.7 eV too high on average, and Al₂O₃'s and HfO₂'s on silicon 0.9 to 2.3 eV too high. Nine of the alloy channels weren't compared, SiGe among them. The channel's gap, which the barrier for electrons subtracts, is unchecked, as are the density, the permittivity and the bonds.", "properties": {}}, "caveats": ["The potential feels no long-range field, and it sets where the ions near the interface end up, and so the interface's dipole. Melting eight pairs again in r²SCAN moved their mean barriers by up to 0.7 eV, and the standard errors leave that out.", "A stack has a gap if r²SCAN gives it over 0.3 eV at its one k-point. The others are averaged in, and the mean is unsound if they are the majority.", "By our own rule, a cell is partly crystallised if its cations' strongest Bragg peak is over half a perfect crystal's. Glassy ones have 0.15 to 0.4 of it, and some lie between.", "The hybrid's gaps of these glasses can miss those of real films by about 2 eV either way. Silica's is 9.9 eV against a measured 8.9 (Afanas'ev and Stesmans, 2000)."], "this_stack": {"electron_barrier_ev": null, "hole_barrier_ev": null, "r2scan_gap_at_one_k_point_ev": 0.133}, "mean_of_all_stacks": {"electron_barrier_ev": null, "hole_barrier_ev": null, "percent_with_a_gap": 10.0}, "partly_crystallised": false, "strongest_bragg_peak_of_the_cations": 0.141, "mean_atom_of_the_channel_faces": {"bonds_to_insulator_anions": 2.062, "bonds_to_insulator_cations": 0.0, "bonds_along_the_face": 0.0, "share_with_under_four_bonds": 0.062}, "largest_force_left_ev_angstrom": 0.434, "quench_ps": 13.8, "structure_from_learned_potential": {"lattice_angstrom": [[11.814, 0.0, 0.0], [0.0, 11.814, 0.0], [0.0, 0.0, 34.858]], "sites_fractional": [["Ga", 0.0036, 0.0101, 0.4189], ["Ga", 0.1891, 0.228, 0.4339], ["Ga", 0.9625, 0.4488, 0.4242], ["Ga", 0.272, 0.7999, 0.43], ["Ga", 0.5216, 0.0077, 0.4186], ["Ga", 0.7366, 0.2451, 0.4137], ["Ga", 0.5042, 0.4948, 0.4227], ["Ga", 0.7883, 0.8074, 0.4226], ["As", 0.1138, 0.364, 0.382], ["Sb", 0.3667, 0.1418, 0.3886], ["As", 0.1271, 0.8793, 0.38], ["Sb", 0.3643, 0.6303, 0.3851], ["As", 0.622, 0.3798, 0.3776], ["Sb", 0.8747, 0.1257, 0.373], ["As", 0.6326, 0.876, 0.3773], ["Sb", 0.8772, 0.6278, 0.3858], ["Ga", 0.0129, 0.2506, 0.3361], ["Ga", 0.2458, 0.0078, 0.3414], ["Ga", 0.0142, 0.7478, 0.3403], ["Ga", 0.2375, 0.4999, 0.3417], ["Ga", 0.504, 0.2489, 0.3403], ["Ga", 0.738, 0.9988, 0.3357], ["Ga", 0.5058, 0.7448, 0.3404], ["Ga", 0.7439, 0.5069, 0.3396], ["As", 0.125, 0.125, 0.2965], ["Sb", 0.375, 0.375, 0.2965], ["As", 0.125, 0.625, 0.2965], ["Sb", 0.375, 0.875, 0.2965], ["As", 0.625, 0.125, 0.2965], ["Sb", 0.875, 0.375, 0.2965], ["As", 0.625, 0.625, 0.2965], ["Sb", 0.875, 0.875, 0.2965], ["Ga", 0.0087, 0.0, 0.2542], ["Ga", 0.2413, 0.25, 0.2542], ["Ga", 0.0087, 0.5, 0.2542], ["Ga", 0.2413, 0.75, 0.2542], ["Ga", 0.5087, 0.0, 0.2542], ["Ga", 0.7413, 0.25, 0.2542], ["Ga", 0.5087, 0.5, 0.2542], ["Ga", 0.7413, 0.75, 0.2542], ["As", 0.125, 0.375, 0.2118], ["Sb", 0.375, 0.125, 0.2118], ["As", 0.125, 0.875, 0.2118], ["Sb", 0.375, 0.625, 0.2118], ["As", 0.625, 0.375, 0.2118], ["Sb", 0.875, 0.125, 0.2118], ["As", 0.625, 0.875, 0.2118], ["Sb", 0.875, 0.625, 0.2118], ["Ga", 0.0087, 0.25, 0.1695], ["Ga", 0.2413, 0.0, 0.1695], ["Ga", 0.0087, 0.75, 0.1695], ["Ga", 0.2413, 0.5, 0.1695], ["Ga", 0.5087, 0.25, 0.1695], ["Ga", 0.7413, 0.0, 0.1695], ["Ga", 0.5087, 0.75, 0.1695], ["Ga", 0.7413, 0.5, 0.1695], ["As", 0.125, 0.125, 0.1271], ["Sb", 0.375, 0.375, 0.1271], ["As", 0.125, 0.625, 0.1271], ["Sb", 0.375, 0.875, 0.1271], ["As", 0.625, 0.125, 0.1271], ["Sb", 0.875, 0.375, 0.1271], ["As", 0.625, 0.625, 0.1271], ["Sb", 0.875, 0.875, 0.1271], ["Ga", 0.0072, 0.0006, 0.0826], ["Ga", 0.2427, 0.2485, 0.0852], ["Ga", 0.0172, 0.4985, 0.082], ["Ga", 0.2404, 0.7448, 0.0814], ["Ga", 0.5135, 0.9989, 0.0868], ["Ga", 0.7469, 0.2484, 0.0851], ["Ga", 0.5063, 0.5102, 0.0838], ["Ga", 0.7406, 0.7527, 0.0825], ["As", 0.1465, 0.3727, 0.0396], ["Sb", 0.3804, 0.1221, 0.0473], ["As", 0.1234, 0.8744, 0.0411], ["Sb", 0.3823, 0.6324, 0.0359], ["As", 0.6312, 0.3814, 0.048], ["Sb", 0.8952, 0.1464, 0.0401], ["As", 0.6251, 0.8936, 0.0407], ["Sb", 0.8843, 0.6324, 0.042], ["Ga", 0.0803, 0.2197, 0.9939], ["Ga", 0.2562, 0.9946, 0.0022], ["Ga", 0.9795, 0.7862, 0.9957], ["Ga", 0.3043, 0.4527, 0.995], ["Ga", 0.507, 0.2635, 0.0093], ["Ga", 0.7203, 0.0626, 0.0049], ["Ga", 0.4711, 0.8126, 0.9972], ["Ga", 0.7645, 0.4794, 0.0056], ["Sn", 0.7608, 0.0498, 0.5691], ["O", 0.8605, 0.3259, 0.9086], ["Si", 0.3389, 0.6946, 0.6077], ["O", 0.7688, 0.9696, 0.7247], ["Sn", 0.004, 0.5827, 0.7694], ["O", 0.3557, 0.4354, 0.6374], ["O", 0.2193, 0.3366, 0.6975], ["Sn", 0.7256, 0.024, 0.4773], ["O", 0.5197, 0.3229, 0.7563], ["O", 0.1496, 0.9953, 0.6242], ["O", 0.092, 0.8935, 0.5376], ["O", 0.0406, 0.2975, 0.9511], ["Si", 0.6514, 0.6623, 0.4814], ["Sn", 0.2159, 0.3585, 0.7541], ["O", 0.3995, 0.6516, 0.6466], ["O", 0.0624, 0.4152, 0.7783], ["O", 0.503, 0.8528, 0.7758], ["Si", 0.4006, 0.7595, 0.7716], ["Si", 0.2964, 0.1755, 0.5436], ["Sn", 0.2338, 0.444, 0.5762], ["Sn", 0.4805, 0.9877, 0.5554], ["O", 0.7289, 0.1863, 0.8739], ["O", 0.572, 0.5224, 0.64], ["Sn", 0.6611, 0.2989, 0.7199], ["Si", 0.8399, 0.2646, 0.8684], ["Si", 0.0847, 0.6, 0.692], ["O", 0.4311, 0.385, 0.4487], ["O", 0.2022, 0.8605, 0.6815], ["Si", 0.961, 0.6372, 0.9195], ["O", 0.9808, 0.7587, 0.4989], ["O", 0.6567, 0.301, 0.6624], ["Si", 0.0567, 0.7533, 0.8477], ["Si", 0.8534, 0.9628, 0.9378], ["O", 0.8909, 0.7673, 0.5879], ["Si", 0.3864, 0.5489, 0.9211], ["O", 0.8138, 0.6571, 0.8268], ["O", 0.7969, 0.5477, 0.6573], ["O", 0.7737, 0.0705, 0.9515], ["Si", 0.2315, 0.415, 0.6594], ["Sn", 0.1493, 0.8493, 0.7334], ["O", 0.732, 0.2604, 0.7775], ["Si", 0.4934, 0.0007, 0.6441], ["O", 0.1063, 0.0088, 0.7479], ["O", 0.8649, 0.6736, 0.7258], ["O", 0.8298, 0.8117, 0.661], ["O", 0.6125, 0.1352, 0.7267], ["O", 0.2871, 0.834, 0.7628], ["O", 0.8179, 0.1522, 0.4985], ["O", 0.5866, 0.5398, 0.7992], ["O", 0.5702, 0.789, 0.9548], ["Sn", 0.8159, 0.5096, 0.711], ["O", 0.8507, 0.3747, 0.9811], ["Sn", 0.8966, 0.3214, 0.776], ["Sn", 0.3483, 0.6656, 0.524], ["Sn", 0.6488, 0.1731, 0.9251], ["O", 0.5509, 0.0481, 0.9088], ["Si", 0.1145, 0.7929, 0.503], ["Sn", 0.6781, 0.4415, 0.5403], ["O", 0.8296, 0.6734, 0.9075], ["O", 0.1597, 0.1536, 0.5436], ["Sn", 0.9157, 0.8482, 0.5405], ["O", 0.8531, 0.9452, 0.4419], ["O", 0.5098, 0.0946, 0.8145], ["O", 0.2814, 0.5092, 0.9469], ["Sn", 0.5797, 0.2347, 0.8002], ["O", 0.406, 0.8902, 0.4354], ["O", 0.9811, 0.8579, 0.7153], ["Si", 0.6658, 0.1844, 0.6389], ["O", 0.1904, 0.5434, 0.672], ["O", 0.5089, 0.9234, 0.6058], ["O", 0.7648, 0.8967, 0.9089], ["Sn", 0.3319, 0.7671, 0.8597], ["O", 0.7524, 0.7442, 0.4676], ["O", 0.2014, 0.2034, 0.7742], ["O", 0.81, 0.3668, 0.5199], ["Si", 0.2506, 0.9184, 0.6438], ["O", 0.0179, 0.718, 0.9508], ["O", 0.7339, 0.1901, 0.5981], ["O", 0.4549, 0.8859, 0.8649], ["O", 0.7285, 0.478, 0.591], ["O", 0.4378, 0.4781, 0.7004], ["O", 0.6546, 0.5014, 0.8811], ["O", 0.9999, 0.5066, 0.7123], ["O", 0.7313, 0.5936, 0.9732], ["Sn", 0.991, 0.0268, 0.8593], ["Si", 0.4474, 0.5254, 0.658], ["O", 0.885, 0.8993, 0.9767], ["Sn", 0.9236, 0.0348, 0.7066], ["O", 0.845, 0.3256, 0.4455], ["O", 0.9674, 0.5057, 0.9312], ["O", 0.8526, 0.4972, 0.7751], ["Si", 0.9335, 0.3781, 0.9445], ["O", 0.6877, 0.5918, 0.5185], ["Si", 0.0922, 0.3842, 0.496], ["O", 0.4065, 0.9005, 0.515], ["O", 0.9403, 0.1837, 0.8523], ["O", 0.1737, 0.8201, 0.8568], ["O", 0.9626, 0.0056, 0.9134], ["Si", 0.9146, 0.757, 0.6917], ["O", 0.1068, 0.0475, 0.821], ["O", 0.5515, 0.3487, 0.5262], ["Sn", 0.5538, 0.9379, 0.819], ["O", 0.3657, 0.1811, 0.5032], ["O", 0.0118, 0.6881, 0.6671], ["O", 0.8343, 0.3664, 0.8345], ["O", 0.0298, 0.6564, 0.8787], ["O", 0.7366, 0.0946, 0.6659], ["O", 0.5396, 0.1277, 0.6326], ["O", 0.4404, 0.6632, 0.7429], ["O", 0.3457, 0.4984, 0.5278], ["Si", 0.6682, 0.0323, 0.702], ["O", 0.568, 0.9581, 0.681], ["O", 0.2454, 0.6046, 0.5916], ["O", 0.6183, 0.0646, 0.536], ["O", 0.3672, 0.7283, 0.4717], ["O", 0.954, 0.8547, 0.8505], ["Si", 0.4664, 0.8429, 0.477], ["O", 0.3456, 0.0749, 0.5703], ["O", 0.4272, 0.4616, 0.8868], ["O", 0.001, 0.2801, 0.4971], ["O", 0.359, 0.9978, 0.654], ["O", 0.3627, 0.906, 0.978], ["O", 0.281, 0.8182, 0.6136], ["O", 0.1607, 0.0971, 0.9806], ["Sn", 0.3997, 0.351, 0.5021], ["Sn", 0.5781, 0.8879, 0.9101], ["Sn", 0.1016, 0.0276, 0.5727], ["O", 0.6542, 0.1265, 0.437], ["O", 0.0956, 0.1098, 0.4429], ["O", 0.0573, 0.7022, 0.8045], ["O", 0.3773, 0.6974, 0.8129], ["Si", 0.5503, 0.4017, 0.8833], ["Si", 0.101, 0.1117, 0.779], ["O", 0.5758, 0.9423, 0.4659], ["O", 0.6567, 0.4717, 0.7252], ["O", 0.4036, 0.3426, 0.9841], ["O", 0.5018, 0.5678, 0.9456], ["Sn", 0.6487, 0.6278, 0.9278], ["O", 0.6947, 0.6954, 0.6146], ["O", 0.351, 0.6717, 0.903], ["O", 0.1596, 0.3743, 0.6223], ["O", 0.6085, 0.5823, 0.4468], ["O", 0.7091, 0.9109, 0.8346], ["O", 0.841, 0.3364, 0.7196], ["Sn", 0.7855, 0.7825, 0.8627], ["O", 0.5635, 0.3384, 0.8428], ["O", 0.5521, 0.7479, 0.4965], ["O", 0.7805, 0.9328, 0.5234], ["O", 0.3208, 0.3053, 0.5585], ["O", 0.0402, 0.4791, 0.4673], ["O", 0.7359, 0.9198, 0.6035], ["O", 0.6253, 0.739, 0.8833], ["O", 0.1623, 0.8453, 0.4642], ["O", 0.5768, 0.3217, 0.9198], ["O", 0.9335, 0.0145, 0.5689], ["Sn", 0.7284, 0.5142, 0.8249], ["Si", 0.866, 0.2798, 0.4911], ["Sn", 0.4867, 0.5024, 0.754], ["O", 0.1859, 0.694, 0.5221], ["O", 0.6135, 0.1697, 0.9829], ["Si", 0.7849, 0.7984, 0.6164], ["O", 0.3289, 0.4568, 0.775], ["O", 0.4264, 0.7086, 0.5711], ["O", 0.1193, 0.6695, 0.7326], ["Si", 0.6966, 0.5605, 0.6261], ["O", 0.1141, 0.4343, 0.5377], ["O", 0.2079, 0.3269, 0.4764], ["O", 0.9775, 0.173, 0.7706]]}, "structure_after_r2scan": {"lattice_angstrom": [[11.814, 0.0, 0.0], [0.0, 11.814, 0.0], [0.0, 0.0, 34.858]], "sites_fractional": [["Ga", 0.9977, 0.0021, 0.4206], ["Ga", 0.1933, 0.215, 0.4341], ["Ga", 0.0062, 0.478, 0.4191], ["Ga", 0.2687, 0.7906, 0.4321], ["Ga", 0.519, 0.9905, 0.4228], ["Ga", 0.7166, 0.2298, 0.422], ["Ga", 0.4983, 0.4825, 0.4237], ["Ga", 0.7859, 0.7994, 0.4228], ["As", 0.1295, 0.3604, 0.3806], ["Sb", 0.3686, 0.1299, 0.3908], ["As", 0.1253, 0.8756, 0.3809], ["Sb", 0.3665, 0.6275, 0.3851], ["As", 0.6191, 0.3686, 0.3798], ["Sb", 0.8687, 0.1315, 0.3778], ["As", 0.6325, 0.8733, 0.3779], ["Sb", 0.8813, 0.63, 0.3846], ["Ga", 0.0101, 0.2489, 0.3378], ["Ga", 0.2443, 0.005, 0.3421], ["Ga", 0.0144, 0.7491, 0.3392], ["Ga", 0.2416, 0.5012, 0.3403], ["Ga", 0.5005, 0.2432, 0.3408], ["Ga", 0.7403, 0.0013, 0.3374], ["Ga", 0.5063, 0.7442, 0.3405], ["Ga", 0.7415, 0.5002, 0.3412], ["As", 0.125, 0.125, 0.2965], ["Sb", 0.375, 0.375, 0.2965], ["As", 0.125, 0.625, 0.2965], ["Sb", 0.375, 0.875, 0.2965], ["As", 0.625, 0.125, 0.2965], ["Sb", 0.875, 0.375, 0.2965], ["As", 0.625, 0.625, 0.2965], ["Sb", 0.875, 0.875, 0.2965], ["Ga", 0.0087, 0.0, 0.2542], ["Ga", 0.2413, 0.25, 0.2542], ["Ga", 0.0087, 0.5, 0.2542], ["Ga", 0.2413, 0.75, 0.2542], ["Ga", 0.5087, 0.0, 0.2542], ["Ga", 0.7413, 0.25, 0.2542], ["Ga", 0.5087, 0.5, 0.2542], ["Ga", 0.7413, 0.75, 0.2542], ["As", 0.125, 0.375, 0.2118], ["Sb", 0.375, 0.125, 0.2118], ["As", 0.125, 0.875, 0.2118], ["Sb", 0.375, 0.625, 0.2118], ["As", 0.625, 0.375, 0.2118], ["Sb", 0.875, 0.125, 0.2118], ["As", 0.625, 0.875, 0.2118], ["Sb", 0.875, 0.625, 0.2118], ["Ga", 0.0087, 0.25, 0.1695], ["Ga", 0.2413, 0.0, 0.1695], ["Ga", 0.0087, 0.75, 0.1695], ["Ga", 0.2413, 0.5, 0.1695], ["Ga", 0.5087, 0.25, 0.1695], ["Ga", 0.7413, 0.0, 0.1695], ["Ga", 0.5087, 0.75, 0.1695], ["Ga", 0.7413, 0.5, 0.1695], ["As", 0.125, 0.125, 0.1271], ["Sb", 0.375, 0.375, 0.1271], ["As", 0.125, 0.625, 0.1271], ["Sb", 0.375, 0.875, 0.1271], ["As", 0.625, 0.125, 0.1271], ["Sb", 0.875, 0.375, 0.1271], ["As", 0.625, 0.625, 0.1271], ["Sb", 0.875, 0.875, 0.1271], ["Ga", 0.01, 0.997, 0.0808], ["Ga", 0.2433, 0.2447, 0.0849], ["Ga", 0.0163, 0.4976, 0.0824], ["Ga", 0.2409, 0.7438, 0.0816], ["Ga", 0.5146, 0.9976, 0.0874], ["Ga", 0.7505, 0.2439, 0.0856], ["Ga", 0.5083, 0.5064, 0.0849], ["Ga", 0.7434, 0.7483, 0.0836], ["As", 0.1393, 0.3645, 0.0396], ["Sb", 0.3786, 0.1138, 0.0456], ["As", 0.1239, 0.8658, 0.0362], ["Sb", 0.38, 0.6258, 0.0375], ["As", 0.627, 0.3702, 0.0495], ["Sb", 0.8943, 0.1418, 0.0376], ["As", 0.6309, 0.8926, 0.0427], ["Sb", 0.8785, 0.6238, 0.0413], ["Ga", 0.0729, 0.2155, 0.9903], ["Ga", 0.2574, 0.993, 0.9982], ["Ga", 0.9667, 0.7756, 0.9936], ["Ga", 0.2963, 0.4437, 0.9994], ["Ga", 0.5042, 0.257, 0.0082], ["Ga", 0.7184, 0.0565, 0.0027], ["Ga", 0.4842, 0.7983, 0.0033], ["Ga", 0.7538, 0.47, 0.0068], ["Sn", 0.7583, 0.0383, 0.5691], ["O", 0.8255, 0.2886, 0.9106], ["Si", 0.3116, 0.6725, 0.61], ["O", 0.7548, 0.9547, 0.7302], ["Sn", 0.9746, 0.5644, 0.7676], ["O", 0.3371, 0.4188, 0.6411], ["O", 0.1952, 0.3173, 0.698], ["Sn", 0.721, 0.997, 0.4815], ["O", 0.502, 0.3039, 0.7632], ["O", 0.1452, 0.9867, 0.626], ["O", 0.0903, 0.8738, 0.5414], ["O", 0.0202, 0.2918, 0.9486], ["Si", 0.6521, 0.6445, 0.482], ["Sn", 0.1936, 0.3414, 0.7543], ["O", 0.3648, 0.6362, 0.651], ["O", 0.0373, 0.3996, 0.7773], ["O", 0.4576, 0.8417, 0.7901], ["Si", 0.3703, 0.7414, 0.7778], ["Si", 0.2959, 0.1585, 0.5443], ["Sn", 0.2186, 0.4236, 0.5756], ["Sn", 0.4761, 0.9577, 0.5602], ["O", 0.6857, 0.1827, 0.8669], ["O", 0.5471, 0.5218, 0.6494], ["Sn", 0.6324, 0.2756, 0.724], ["Si", 0.8072, 0.2493, 0.8668], ["Si", 0.0541, 0.5765, 0.6909], ["O", 0.4088, 0.3832, 0.4488], ["O", 0.1758, 0.8425, 0.6826], ["Si", 0.9213, 0.6216, 0.9176], ["O", 0.9776, 0.7401, 0.503], ["O", 0.6293, 0.2745, 0.6662], ["Si", 0.0138, 0.7413, 0.845], ["Si", 0.8518, 0.9577, 0.936], ["O", 0.8727, 0.7474, 0.5915], ["Si", 0.3543, 0.5468, 0.9248], ["O", 0.7755, 0.6534, 0.8303], ["O", 0.7698, 0.5318, 0.6577], ["O", 0.7678, 0.0658, 0.9487], ["Si", 0.2095, 0.3929, 0.6593], ["Sn", 0.1223, 0.8268, 0.7343], ["O", 0.7125, 0.2388, 0.7818], ["Si", 0.4821, 0.9685, 0.6481], ["O", 0.0775, 0.9862, 0.7506], ["O", 0.8376, 0.6531, 0.7267], ["O", 0.8028, 0.7965, 0.6632], ["O", 0.5891, 0.1119, 0.7296], ["O", 0.2578, 0.8113, 0.7639], ["O", 0.8045, 0.122, 0.5132], ["O", 0.5664, 0.5319, 0.8007], ["O", 0.5848, 0.7849, 0.9613], ["Sn", 0.7842, 0.4892, 0.7112], ["O", 0.8301, 0.3603, 0.9809], ["Sn", 0.8722, 0.3056, 0.7769], ["Sn", 0.3481, 0.6499, 0.5248], ["Sn", 0.6307, 0.1534, 0.9228], ["O", 0.5416, 0.0234, 0.903], ["Si", 0.1113, 0.7762, 0.5057], ["Sn", 0.6748, 0.4274, 0.5401], ["O", 0.7897, 0.6656, 0.9091], ["O", 0.1586, 0.1347, 0.5441], ["Sn", 0.9123, 0.8269, 0.5452], ["O", 0.8511, 0.9351, 0.4448], ["O", 0.4763, 0.0894, 0.819], ["O", 0.2577, 0.5013, 0.9529], ["Sn", 0.5664, 0.2219, 0.8097], ["O", 0.4014, 0.8792, 0.4401], ["O", 0.9564, 0.8358, 0.7169], ["Si", 0.6498, 0.1591, 0.6424], ["O", 0.1575, 0.5182, 0.6706], ["O", 0.4928, 0.8882, 0.6103], ["O", 0.7735, 0.898, 0.9047], ["Sn", 0.2857, 0.7523, 0.8611], ["O", 0.7422, 0.7361, 0.4671], ["O", 0.177, 0.1856, 0.7725], ["O", 0.8083, 0.3328, 0.5376], ["Si", 0.2345, 0.8977, 0.646], ["O", 0.9852, 0.6931, 0.9497], ["O", 0.721, 0.1676, 0.6026], ["O", 0.3961, 0.878, 0.873], ["O", 0.6735, 0.4663, 0.5932], ["O", 0.4041, 0.4661, 0.7056], ["O", 0.6261, 0.4956, 0.8852], ["O", 0.9671, 0.4851, 0.711], ["O", 0.6926, 0.5732, 0.9761], ["Sn", 0.965, 0.0105, 0.8587], ["Si", 0.4188, 0.5135, 0.6633], ["O", 0.8806, 0.8968, 0.976], ["Sn", 0.9044, 0.0174, 0.7083], ["O", 0.784, 0.2941, 0.463], ["O", 0.9209, 0.486, 0.9243], ["O", 0.826, 0.4815, 0.7769], ["Si", 0.904, 0.3596, 0.9424], ["O", 0.708, 0.5717, 0.5162], ["Si", 0.0751, 0.3605, 0.4963], ["O", 0.4043, 0.868, 0.5197], ["O", 0.9001, 0.1626, 0.8499], ["O", 0.1304, 0.8085, 0.8555], ["O", 0.9677, 0.0016, 0.9141], ["Si", 0.8876, 0.7377, 0.6928], ["O", 0.0838, 0.0438, 0.8227], ["O", 0.548, 0.3432, 0.5208], ["Sn", 0.5146, 0.9348, 0.8314], ["O", 0.3611, 0.1694, 0.5033], ["O", 0.9822, 0.6684, 0.6674], ["O", 0.8098, 0.36, 0.8374], ["O", 0.9847, 0.6459, 0.8762], ["O", 0.7216, 0.0743, 0.671], ["O", 0.5277, 0.0942, 0.6351], ["O", 0.4253, 0.6505, 0.7499], ["O", 0.3338, 0.4824, 0.5294], ["Si", 0.652, 0.0106, 0.7065], ["O", 0.558, 0.93, 0.6851], ["O", 0.2195, 0.5808, 0.5947], ["O", 0.6085, 0.0368, 0.5392], ["O", 0.3657, 0.7083, 0.4719], ["O", 0.9181, 0.8466, 0.8457], ["Si", 0.4654, 0.8199, 0.4799], ["O", 0.3456, 0.0567, 0.5704], ["O", 0.4019, 0.4541, 0.8936], ["O", 0.9807, 0.2593, 0.4975], ["O", 0.3483, 0.9655, 0.6588], ["O", 0.3915, 0.8973, 0.9694], ["O", 0.2566, 0.7984, 0.6145], ["O", 0.1661, 0.1001, 0.9773], ["Sn", 0.3904, 0.3393, 0.5022], ["Sn", 0.4986, 0.8749, 0.9226], ["Sn", 0.0979, 0.0122, 0.5741], ["O", 0.6438, 0.0994, 0.4419], ["O", 0.0946, 0.1011, 0.4422], ["O", 0.0203, 0.6874, 0.8022], ["O", 0.3309, 0.6712, 0.8165], ["Si", 0.5237, 0.3944, 0.8874], ["Si", 0.0761, 0.0958, 0.7792], ["O", 0.5747, 0.9129, 0.4693], ["O", 0.6274, 0.4502, 0.727], ["O", 0.4031, 0.3445, 0.985], ["O", 0.4669, 0.593, 0.9462], ["Sn", 0.6246, 0.6294, 0.9305], ["O", 0.6705, 0.6852, 0.6157], ["O", 0.2962, 0.6582, 0.9048], ["O", 0.1473, 0.3468, 0.6211], ["O", 0.6052, 0.5653, 0.448], ["O", 0.6747, 0.9039, 0.8318], ["O", 0.8108, 0.3176, 0.7217], ["Sn", 0.743, 0.784, 0.8644], ["O", 0.5281, 0.343, 0.8446], ["O", 0.5472, 0.7185, 0.5006], ["O", 0.7765, 0.9058, 0.5268], ["O", 0.316, 0.2884, 0.56], ["O", 0.0255, 0.4614, 0.4689], ["O", 0.7224, 0.9093, 0.6045], ["O", 0.5845, 0.7503, 0.8884], ["O", 0.1577, 0.8306, 0.4669], ["O", 0.5547, 0.3022, 0.9201], ["O", 0.9305, 0.9938, 0.5732], ["Sn", 0.7022, 0.5058, 0.8292], ["Si", 0.8446, 0.2543, 0.5021], ["Sn", 0.4632, 0.4846, 0.7583], ["O", 0.1854, 0.6772, 0.5235], ["O", 0.6004, 0.1523, 0.9809], ["Si", 0.7637, 0.7857, 0.6179], ["O", 0.3048, 0.4351, 0.7781], ["O", 0.4075, 0.6807, 0.5759], ["O", 0.0928, 0.6444, 0.7316], ["Si", 0.6645, 0.5517, 0.6285], ["O", 0.0972, 0.4086, 0.5385], ["O", 0.1935, 0.31, 0.4774], ["O", 0.9529, 0.1573, 0.7695]]}, "definitions": "The barrier for holes is the channel's valence edge less the insulator's, and that for electrons is the insulator's conduction edge less the channel's. By our own rule, the glass's valence edge passes over one filled level for every 20 anions, which in oxides usually puts it 0.2 to 0.7 eV under the highest, and with nitrogen can put it further. Its conduction edge passes over up to as many empty levels that are spread over fewer than ten atoms.", "notes_on_the_results": {"why_null": "Most of this design's stacks have no gap, so charge can cross their interfaces and pin the line-up. The mean barriers are left null, as are those of each stack with no gap."}, "run_times": ["r²SCAN and HSE06 on the channel's crystal in our DFT code (8 atoms): 91 s on 16 vCPUs (AMD EPYC).", "melt, quench and vibrations of the glass with PET-MAD, 6 runs (114 atoms): 2,376 to 2,597 s each on 4 vCPUs (AMD EPYC).", "r²SCAN relaxation of the glass in our DFT code, 6 runs (114 atoms): 171 to 1,532 s each on 16 vCPUs (AMD EPYC, Intel Xeon).", "levels of the glass in our DFT code, once with HSE06 and twice with dielectric-dependent PBE0, 6 runs (114 atoms): 334 to 746 s each on 16 vCPUs (AMD EPYC, Intel Xeon).", "melt and quench of the insulator on the channel with PET-MAD, 10 runs (256 atoms): 455 to 1,346 s each on 16 vCPUs (AMD EPYC, Intel Xeon).", "r²SCAN relaxation of the stack in our DFT code, 10 runs (256 atoms): 299 to 738 s each on 16 vCPUs (AMD EPYC, Intel Xeon)."]}